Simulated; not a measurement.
{"formula": "Ca2PtZn6", "space_group": "P-3m1", "property": "surface energy and work function", "of": {"face": "(0 0 0 1)", "termination": "3 Zn, with Ca at 1.20 Å beneath it as cut"}, "method": {"name": "r²SCAN on a slab", "program": "dft", "known_error": "In our r²SCAN tests, work functions were 0.2 eV too low on average and up to 0.7 (37 faces of 16 crystals), and five elements' mean surface energies within 21% of measurement; compounds' are untested."}, "notes": ["The surface stress is rough: in our test on one face of a metal, it went from 0.8 to 1.9 N/m with the mesh and the thickness.", "The cut breaks 22.3 Ca–Zn (3.52 Å) and 22.3 Zn–Zn (2.59 Å) bonds per nm², for the two new faces together.", "The slab is bare and stoichiometric. A learned potential (PET-OMat) chose its cut and starting positions, from which r²SCAN relaxed it. A reconstruction may have been missed, and no other thickness was tried.", "The values leave out spin–orbit coupling."], "values": {"surface_energy_J_per_m2": 1.04, "work_function_eV": 4.26, "tensile_surface_stress_averaged_over_directions_N_per_m": 1.6, "outer_atoms_move_out_from_slab_middle_A": {"Zn": 0.09}}, "structure": {"cell": {"a": 5.578, "c": 5.973}, "sites": [["Ca", "2d", "1/3", "2/3", 0.1348], ["Pt", "1a", 0, 0, 0], ["Zn", "6i", 0.1747, 0.8253, 0.6645]], "relaxed_in": "r²SCAN", "starting_structure": "a calculated one from the Alexandria database", "slab": {"atoms": 27, "thickness_A": 17.9, "surface_cell": {"a": 5.58, "b": 5.58, "gamma": 120.0}}}, "ground_state": {"method": "r²SCAN", "program": "dft", "energy_above_hull_meV_per_atom": 39, "magnetic_order": "none"}, "run_times": {"this_property": ["The learned potential PET-OMat, first guess at the structure, which DFT may not use (9 atoms): 10 s on 4 vCPUs (AMD EPYC).", "The learned potential PET-OMat, screening and relaxations of candidate slabs, 3 runs (at most 112 atoms): from 31 s (1 face) to 3.6 min (13 faces) on 16 vCPUs (Intel Xeon), summing to 4.8 min.", "r²SCAN relaxation in a fixed cell, 4 runs (27 atoms, 49 k-points, cell with vacuum): from 14 s (4 steps) to 92 s (7 steps) on 16 vCPUs, summing to 3.2 min.", "r²SCAN single point, 7 runs: from 9 s (9 atoms, 1,100 k-points) to 66 s (27 atoms, 100 k-points, cell with vacuum) on 16 vCPUs, summing to 4.1 min.", "Together these used 3.2 vCPU-hours.", "These runs were for 4 cuts of its faces together."]}}